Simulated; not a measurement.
{"formula": "TaFeCo", "space_group": "Imma", "property": "magnetocrystalline anisotropy and orbital moments", "method": {"name": "r²SCAN with spin–orbit coupling, in the projected form, by second variation, summed by tetrahedra, without the spins' canting", "program": "dft", "known_error": "On 20 ferromagnetic metals in our tests, given their measured structures and orders, it had the measured easy direction for 16 and the anisotropy constant within a factor of two for 10, but another order can reverse its sign. r²SCAN has no unique form for spins that can tilt. On 60 random magnets with small cells, in the DFT code but with smearing, older PAW data and coarser k-meshes, the spin–orbit part in its multicollinear form, which we trust less, differed from the projected form's by a median of 21%, and had the other sign for 6."}, "notes": ["The anisotropy field is 2K/M, the magnetic hardness is √(K/μ₀M²), and the bound on the energy product is for a coercivity as large as that field.", "With so heavy an element, second variation can be a third off a self-consistent result.", "The anisotropy is for 0 K, and includes the dipolar energy. We haven't tested the orbital moments against measurements.", "The remaining notes are on the crystal's structure and ground state.", "r²SCAN puts the magnetic metals Cr, Fe and Co too low in energy beside many of their compounds, so one that has been made can seem unstable, most of all where that element is among its competing phases.", "r²SCAN can give a metal moments that are too large, or that the real one lacks, and can choose the wrong order."], "caution": "The crystal's structure or ground state is in some doubt; see the notes after the results.", "structure": {"cell": {"a": 4.754, "b": 4.941, "c": 6.674}, "sites": [["Ta", "4e", 0, 0.25, 0.6198], ["Fe", "4c", 0.25, 0.25, 0.25], ["Co", "4a", 0, 0, 0]], "relaxed_in": "r²SCAN", "starting_structure": "a calculated one from the Alexandria database"}, "values": {"anisotropy_constant_MJ_per_m3": 3.28, "anisotropy_energy_meV_per_magnetic_atom": 0.4, "easy_axis": "c", "hard_axis": "a", "direction_is_clear_of_the_k_point_error": true, "anisotropy_field_T": 8.8, "magnetic_hardness_parameter": 2.17, "bound_on_the_energy_product_kJ_per_m3": 173, "spin_magnetisation_T": 0.93, "orbital_moments_μB": {"spins along c": {"Ta": -0.014, "Fe": 0.074, "Co": 0.124}, "spins along b": {"Ta": -0.031, "Fe": 0.074, "Co": 0.111}}}, "ground_state": {"method": "r²SCAN", "program": "dft", "energy_above_hull_meV_per_atom": 87, "magnetic_order": "ferromagnetic", "kind_of_order_is_decided_in_this_method": false}, "notes_on_the_results": {"notes": ["Spin–orbit coupling is added to the collinear state by second variation. In r²SCAN the spin moments within atomic spheres are Ta −0.22, Fe 2.38, Co 1.30 μB. The magnetic atoms are taken to be those of Fe and Co.", "The easiest direction is c. Spins along b cost 0.40 meV per magnetic atom more, and along a, the hardest, 0.70. The barrier between the first two is K = 3.28 MJ/m³, to within about 0.26 from the k-points and how they are summed.", "In meV per magnetic atom, the energy along b less that along c is made of +0.331 from spin–orbit coupling in second variation with smearing, +0.063 from removing the smearing and +0.006 from the dipolar fields between the atoms (without a sample's shape). Half the change in each element's spin–orbit energy is Ta +0.215, Fe −0.079, Co +0.202. That splits what two elements cause together equally between them, and would add up to the first part if second order were exact.", "Orbital moments are means over a site's atoms, projected on orthogonalised (Löwdin) atomic orbitals, in second variation, and positive where parallel to the atom's spin.", "The dipolar part is summed over the spin density of the run without spin–orbit coupling. It leaves out each atom's field on itself, taking an atom to be all the points that lie nearest to it.", "In its projected form, r²SCAN sees the spin density only along the direction that is being tested, so a tilt of the spins away from that direction has no exchange field. Symmetry lets the spins cant when they lie along some of these directions. The projected form leaves out the energy of that canting, which can exceed the whole anisotropy, and reverse its sign.", "The finest k-mesh has 13,824 points. The directions' energies are summed on it by tetrahedra, which have no smearing but converge more slowly with the k-mesh. The density, the spin and orbital moments and the elements' shares have a Gaussian smearing of 0.1 eV. The PAW data and the cutoff, of 561 eV, are the defaults of the DFT code.", "The remaining notes are on the crystal's structure and ground state.", "The magnetic order is undecided, since the lowest states are too close to rank with confidence."]}, "run_times": {"this_property": ["r²SCAN single point (6 atoms, 8×8×8 k-mesh, spin-polarised): 34 s on 4 vCPUs (Intel Xeon).", "NumPy and SciPy, dipolar sum over the spin density: 4 s on 4 vCPUs (Intel Xeon).", "r²SCAN single point with force-theorem magnetic anisotropy, continued from the converged state, 2 runs (6 atoms, 8×8×8 k-mesh, spin-polarised): 5.2 min (16×16×16 k-mesh for the non-self-consistent bands) and 11 min (24×24×24 k-mesh for the non-self-consistent bands) on 4 vCPUs (Intel Xeon).", "Together these used 67 vCPU-minutes."]}}